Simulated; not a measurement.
{"material": "amorphous SiO₂/largely crystalline HfO₂ with an oxide layer of 50% Ba and 50% In", "family": "dipole layers between amorphous silica and largely crystalline hafnia", "design": {"dopant": "In", "codopant": "Ba", "share": 50}, "added_cations_1e14_per_cm2": {"Ba": 3.63, "In": 3.63}, "method": "Learned potentials made this structure. NEP89 quenched the two films, and PET-MAD relaxed them, and then, with every mass set to 25 u, melted the middle of the stack at 5000 K, held it at 3200 K for 4.5 ps, cooled it to 1400 K in 9 ps and then to 100 K, and relaxed it. r²SCAN at 500 eV (PAW, Γ point, dipole correction) then relaxed it for up to 12 steps, towards 0.12 eV/Å. Atoms tagged 0 stayed where the potentials put them, and those tagged 2 moved as one body. The undoped stacks' and crystalline oxides' values were calculated beforehand in the DFT code, with the same PAW files. A threshold shift is the vacuum step of a blank, which is the same stack with a layer of HfO₂, less this stack's.", "check_against_measurements": "This method missed its check: for six elements, differences between mean shifts were 0.32 V off, where 0.25 was allowed and predicting no change gives 0.44. That supports a large change's direction, and not its size. The other quantities are unchecked. No measured shift was compared for Ba. No measured shift was compared for In.", "limits": "There is no silicon channel, gate metal or fixed charge, and the layer was put at the interface by hand. The potentials have no explicit long-range electrostatics. PET-MAD's energies favour large dipoles more than r²SCAN's do, so it probably exaggerates differences between layers. The slab's free faces can set its gap. The melt's height is fixed by an assumed volume for each oxide, which the added thickness mostly repeats.", "note": "This is one small glass. Its step scatters from glass to glass by 0.6 to 1.2 V, depending on the layer, so only the mean of many is a prediction. A state's shares are as the DFT code divides it among the atoms, and another division would give other shares.", "zero_of_the_shifts": "The blank only adds HfO₂ to HfO₂, which should shift nothing, yet its vacuum step lies 0.26 ± 0.05 V from that of the stack with no layer, for an unknown cause. So the zero of these shifts is unsure by about that much, and those from the blank were mostly more negative than the measured ones.", "threshold_shift_of_all_cells_V": {"mean": -0.942, "standard_error": 0.076, "cells": 127, "mean_from_the_stack_with_no_layer": -0.672}, "r2SCAN": {"vacuum_step_hafnia_less_silica_eV": 0.071, "slab_gap_eV": 3.098, "highest_filled_state_shares": {"O": 0.96, "Si": 0.0, "Hf": 0.04, "Ba": 0.0, "In": 0.0}, "lowest_empty_state_shares": {"O": 0.58, "Si": 0.01, "Hf": 0.13, "Ba": 0.02, "In": 0.26}, "threshold_shift_V": -1.659, "largest_force_left_eV_per_angstrom": 0.05, "dopants": {"Ba": {"effective_coordination_number": 6.07, "oxygen_bond_angstrom": 2.683, "share_of_its_oxygens_on_Si": 0.36, "share_of_its_oxygens_on_Hf": 0.76}, "In": {"effective_coordination_number": 4.18, "oxygen_bond_angstrom": 2.091, "share_of_its_oxygens_on_Si": 0.06, "share_of_its_oxygens_on_Hf": 0.94}}, "Si_O_Si_bridges": 44, "oxygens_on_one_Si": 8, "O_O_bonds": 0}, "structure_from_the_learned_potentials": {"cell_angstrom": [10.5, 10.5, 29.0], "elements": "O Si O O Si O O O O O O O Si Si O O Si Si O O Si O O O O O O Si Si O Si Si O Si Si Si O Si O O O Si Si O O O O O Si Si O O Si Si O O O O O O Si O O O O Si O O O O Si O O O O Hf O O Hf O O O O O O O Hf O O O O O O Hf O O O O Hf O O O Hf Hf O O Hf Hf O O O O O O O O Hf O Hf O Hf Hf O Hf O Hf O Hf O Hf Hf O Hf O O Hf O Hf Hf O O Hf O Hf Ba O In O In Ba In O O Ba O O O O O Ba O In", "tags": "111010100010011100000100100111111011000101011111000100100001010010110010122222112211112221212122112212111122211111121222122221212111212122211211111111111111111111", "positions_angstrom": [[1.778, 5.137, 9.729], [1.634, 6.43, 10.708], [2.184, 0.366, 11.384], [10.174, 3.996, 5.122], [5.707, 1.424, 11.871], [6.128, 1.006, 5.6], [5.842, 1.5, 10.234], [4.032, 7.667, 8.224], [0.287, 7.834, 7.438], [8.171, 8.088, 7.788], [4.732, 3.084, 15.608], [9.475, 1.37, 5.514], [5.433, 10.312, 6.494], [2.902, 3.986, 9.328], [9.769, 8.792, 9.781], [6.859, 1.882, 12.886], [9.619, 8.668, 8.188], [2.504, 10.096, 6.756], [2.319, 4.42, 5.501], [2.261, 8.677, 5.954], [0.765, 8.012, 5.894], [6.878, 7.028, 9.833], [1.303, 0.606, 6.383], [10.314, 9.224, 5.283], [8.346, 7.892, 11.819], [5.412, 8.695, 6.177], [7.575, 3.194, 5.424], [3.222, 3.33, 11.985], [4.567, 9.076, 11.942], [3.845, 4.137, 10.686], [6.944, 7.104, 11.455], [9.388, 2.084, 9.989], [9.796, 3.72, 9.674], [4.936, 7.294, 6.919], [2.086, 5.554, 13.652], [1.669, 1.59, 10.515], [6.409, 2.52, 7.727], [6.594, 1.3, 8.788], [6.242, 6.45, 7.366], [2.485, 2.403, 9.304], [8.523, 5.543, 8.346], [9.856, 8.184, 11.277], [10.264, 0.127, 6.167], [8.172, 1.374, 9.196], [1.713, 2.851, 11.621], [3.348, 8.969, 12.959], [7.001, 5.653, 12.095], [5.632, 7.825, 12.109], [9.132, 2.937, 5.831], [0.816, 5.0, 5.754], [6.099, 10.469, 7.977], [2.147, 7.759, 9.993], [6.217, 2.586, 6.101], [9.75, 4.507, 8.22], [2.294, 6.243, 12.177], [9.269, 3.171, 7.435], [0.504, 5.069, 7.353], [4.152, 6.164, 6.043], [0.719, 6.55, 5.19], [4.267, 9.199, 10.348], [3.755, 4.588, 6.274], [2.983, 4.149, 13.384], [2.544, 9.824, 8.348], [3.454, 4.271, 7.837], [0.037, 6.683, 10.975], [7.463, 6.754, 8.359], [9.075, 2.148, 11.554], [5.458, 10.382, 12.338], [3.888, 0.28, 6.354], [4.923, 3.544, 5.775], [3.25, 8.653, 9.236], [9.679, 10.195, 7.63], [1.308, 1.2, 16.805], [2.734, 2.435, 21.858], [0.008, 2.427, 22.052], [4.138, 7.676, 22.348], [2.766, 0.678, 23.809], [8.018, 0.679, 23.809], [0.217, 0.825, 18.492], [2.179, 7.801, 17.253], [0.002, 5.923, 22.057], [8.012, 4.178, 23.823], [1.366, 5.423, 18.619], [4.328, 9.889, 17.251], [8.881, 3.269, 14.386], [3.624, 2.665, 17.798], [9.385, 4.174, 22.348], [2.762, 4.175, 23.818], [0.327, 0.672, 23.867], [8.479, 7.484, 15.958], [2.726, 5.921, 21.861], [6.601, 5.196, 16.198], [7.975, 5.921, 21.862], [2.432, 5.905, 16.964], [7.985, 2.437, 21.862], [0.009, 9.422, 22.049], [0.342, 1.113, 13.595], [9.449, 9.806, 17.837], [1.476, 2.426, 23.44], [8.015, 7.674, 23.813], [9.118, 3.955, 20.198], [5.574, 7.681, 23.878], [2.785, 2.398, 15.991], [3.169, 2.472, 19.748], [6.525, 2.529, 18.269], [4.172, 4.136, 20.207], [4.138, 4.178, 22.347], [6.727, 2.429, 23.445], [5.255, 9.426, 22.056], [0.997, 9.291, 15.186], [9.361, 0.647, 20.142], [1.196, 2.523, 19.334], [9.427, 7.807, 20.216], [1.728, 10.049, 18.673], [2.87, 6.172, 14.905], [0.324, 7.675, 23.873], [8.92, 1.51, 13.513], [5.578, 0.678, 23.87], [9.39, 7.672, 22.345], [5.571, 4.178, 23.876], [8.305, 9.231, 19.495], [4.144, 0.679, 22.344], [2.763, 7.674, 23.815], [6.722, 5.927, 23.448], [5.259, 2.43, 22.055], [5.481, 3.914, 17.379], [5.251, 5.929, 22.061], [7.897, 2.133, 19.626], [2.732, 9.425, 21.859], [10.404, 4.057, 18.778], [7.705, 6.363, 17.38], [6.641, 5.187, 18.758], [1.475, 9.422, 23.44], [9.334, 2.376, 18.12], [7.984, 9.425, 21.86], [2.376, 9.77, 16.756], [0.321, 4.173, 23.874], [9.395, 0.674, 22.342], [6.725, 9.426, 23.442], [4.045, 0.767, 20.184], [4.327, 7.848, 20.109], [1.471, 5.922, 23.444], [6.863, 0.232, 19.566], [1.62, 10.107, 13.308], [9.26, 4.681, 12.082], [3.03, 0.619, 15.009], [5.048, 9.682, 19.202], [4.178, 5.525, 17.708], [9.493, 9.208, 15.757], [1.492, 7.779, 19.91], [5.095, 6.015, 19.718], [9.379, 5.117, 17.301], [7.035, 8.027, 18.493], [5.726, 0.457, 15.224], [8.313, 0.084, 14.778], [0.205, 8.979, 12.354], [0.257, 1.267, 9.794], [0.507, 5.361, 13.912], [4.361, 2.252, 12.338], [5.456, 5.174, 13.99], [1.535, 4.022, 16.206], [10.096, 4.363, 15.513]]}, "structure_after_r2SCAN": {"cell_angstrom": [10.5, 10.5, 29.0], "elements": "O Si O O Si O O O O O O O Si Si O O Si Si O O Si O O O O O O Si Si O Si Si O Si Si Si O Si O O O Si Si O O O O O Si Si O O Si Si O O O O O O Si O O O O Si O O O O Si O O O O Hf O O Hf O O O O O O O Hf O O O O O O Hf O O O O Hf O O O Hf Hf O O Hf Hf O O O O O O O O Hf O Hf O Hf Hf O Hf O Hf O Hf O Hf Hf O Hf O O Hf O Hf Hf O O Hf O Hf Ba O In O In Ba In O O Ba O O O O O Ba O In", "tags": "111010100010011100000100100111111011000101011111000100100001010010110010122222112211112221212122112212111122211111121222122221212111212122211211111111111111111111", "positions_angstrom": [[1.792, 5.088, 9.696], [1.661, 6.388, 10.661], [2.206, 0.253, 11.214], [10.174, 3.996, 5.122], [5.749, 1.365, 11.858], [6.128, 1.006, 5.6], [5.845, 1.48, 10.221], [4.032, 7.667, 8.224], [0.287, 7.834, 7.438], [8.171, 8.088, 7.788], [4.803, 3.011, 15.348], [9.475, 1.37, 5.514], [5.433, 10.312, 6.494], [2.91, 3.933, 9.306], [9.766, 8.762, 9.78], [6.931, 1.829, 12.822], [9.619, 8.668, 8.188], [2.504, 10.096, 6.756], [2.319, 4.42, 5.501], [2.261, 8.677, 5.954], [0.765, 8.012, 5.894], [6.867, 7.061, 9.809], [1.303, 0.606, 6.383], [10.314, 9.224, 5.283], [8.384, 7.789, 11.815], [5.412, 8.695, 6.177], [7.575, 3.194, 5.424], [3.228, 3.208, 11.928], [4.634, 9.014, 11.9], [3.859, 4.046, 10.655], [6.974, 7.042, 11.422], [9.427, 2.051, 9.919], [9.816, 3.699, 9.656], [4.936, 7.294, 6.919], [2.116, 5.469, 13.558], [1.697, 1.5, 10.378], [6.409, 2.52, 7.727], [6.594, 1.3, 8.788], [6.242, 6.45, 7.366], [2.52, 2.347, 9.202], [8.523, 5.543, 8.346], [9.88, 8.122, 11.26], [10.264, 0.127, 6.167], [8.175, 1.364, 9.167], [1.736, 2.73, 11.512], [3.382, 8.858, 12.859], [7.003, 5.552, 11.96], [5.684, 7.763, 12.098], [9.132, 2.937, 5.831], [0.816, 5.0, 5.754], [6.099, 10.469, 7.977], [2.162, 7.736, 9.976], [6.217, 2.586, 6.101], [9.75, 4.507, 8.22], [2.365, 6.155, 12.098], [9.269, 3.171, 7.435], [0.504, 5.069, 7.353], [4.152, 6.164, 6.043], [0.719, 6.55, 5.19], [4.333, 9.16, 10.309], [3.755, 4.588, 6.274], [2.92, 4.003, 13.324], [2.544, 9.824, 8.348], [3.454, 4.271, 7.837], [0.068, 6.631, 10.942], [7.463, 6.754, 8.359], [9.175, 2.062, 11.491], [5.513, 10.319, 12.306], [3.888, 0.28, 6.354], [4.923, 3.544, 5.775], [3.258, 8.653, 9.238], [9.679, 10.195, 7.63], [1.423, 1.063, 16.531], [2.835, 2.234, 21.56], [0.109, 2.225, 21.754], [4.239, 7.475, 22.05], [2.867, 0.476, 23.511], [8.119, 0.477, 23.511], [0.314, 0.68, 18.179], [2.247, 7.657, 17.041], [0.103, 5.722, 21.759], [8.113, 3.976, 23.526], [1.5, 5.273, 18.46], [4.454, 9.682, 17.013], [8.948, 3.146, 14.297], [3.735, 2.465, 17.507], [9.486, 3.972, 22.05], [2.863, 3.974, 23.52], [0.428, 0.47, 23.57], [8.6, 7.253, 15.702], [2.826, 5.719, 21.563], [6.709, 5.044, 15.973], [8.076, 5.72, 21.564], [2.53, 5.761, 16.806], [8.086, 2.236, 21.564], [0.11, 9.22, 21.751], [0.48, 1.102, 13.529], [9.551, 9.632, 17.562], [1.577, 2.224, 23.142], [8.116, 7.473, 23.515], [9.224, 3.753, 19.922], [5.674, 7.48, 23.58], [2.86, 2.291, 15.701], [3.274, 2.245, 19.462], [6.685, 2.313, 17.861], [4.307, 3.897, 19.892], [4.239, 3.976, 22.05], [6.828, 2.228, 23.147], [5.356, 9.224, 21.758], [1.111, 9.15, 14.99], [9.462, 0.487, 19.838], [1.306, 2.333, 19.073], [9.514, 7.616, 19.904], [1.846, 9.933, 18.425], [2.968, 6.074, 14.763], [0.424, 7.473, 23.575], [9.043, 1.402, 13.42], [5.679, 0.476, 23.572], [9.491, 7.471, 22.047], [5.672, 3.976, 23.579], [8.424, 9.082, 19.238], [4.245, 0.478, 22.046], [2.864, 7.473, 23.517], [6.823, 5.725, 23.15], [5.36, 2.229, 21.757], [5.578, 3.745, 17.139], [5.352, 5.728, 21.764], [8.009, 1.975, 19.313], [2.833, 9.223, 21.562], [10.55, 3.894, 18.553], [7.785, 6.208, 17.176], [6.764, 4.963, 18.534], [1.576, 9.22, 23.142], [9.465, 2.245, 17.809], [8.085, 9.223, 21.563], [2.507, 9.618, 16.543], [0.422, 3.972, 23.576], [9.496, 0.472, 22.045], [6.826, 9.225, 23.144], [4.172, 0.557, 19.889], [4.42, 7.642, 19.83], [1.572, 5.72, 23.146], [6.974, 0.084, 19.28], [1.722, 10.064, 13.206], [9.255, 4.617, 12.063], [3.144, 0.496, 14.763], [5.192, 9.451, 18.96], [4.298, 5.386, 17.475], [9.602, 8.987, 15.502], [1.589, 7.65, 19.667], [5.208, 5.81, 19.477], [9.479, 5.031, 17.184], [7.096, 7.888, 18.254], [5.924, 0.436, 15.232], [8.431, -0.08, 14.593], [0.21, 8.951, 12.318], [0.28, 1.239, 9.643], [0.539, 5.342, 13.832], [4.382, 2.164, 12.31], [5.437, 5.117, 13.842], [1.59, 3.903, 16.058], [10.142, 4.281, 15.398]]}, "run_times": ["melt and quench of 2 cells with the learned potential PET-MAD, 64 runs (162 atoms): 2,210 to 11,181 s each on 4 vCPUs (AMD EPYC, Intel Xeon).", "r²SCAN relaxation, 127 runs (162 atoms): 112 to 1,257 s each on 16 vCPUs (AMD EPYC, Intel Xeon).", "HSE06 single point, 4 runs (162 atoms): 539 to 985 s each on 16 vCPUs (AMD EPYC, Intel Xeon)."]}